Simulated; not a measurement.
{"formula": "SrCa3Ni", "space_group": "P-1", "property": "relaxed structure and formation energy", "method": {"name": "r²SCAN+rVV10", "program": "dft", "known_error": "On crystals of molecules or chains in our tests, it missed measured formation enthalpies by 0.07 eV per atom and volumes by 3% on average. Its competing phases and elements may have used any of our builds. Put on one zero, their energies agreed within 0.13 meV per atom in nine of ten, but about one magnetic run in fifty ended in another state."}, "notes": ["A learned potential took the relaxation's first steps, and DFT finished it. No distortion of lower symmetry was looked for, except any that an order of spins or orbitals brings, so the crystal may be unstable against one.", "The hull is built from a list of measured and predicted phases of these elements, in the same method. Most of those were relaxed by a learned potential and then loosely by DFT, which in a few left the potential's cell as it was.", "In our tests the cohesive energies of 22 transition metals missed by 0.4 eV per atom on average, and a compound carries its elements' errors in proportion.", "The states at the Fermi level are averaged over about 0.1 eV.", "A label such as Ca1 counts that element's sites, in the structure's order.", "Our list of phases has no other structure of this formula, so none was compared."], "caution": "Some of these results are doubtful; see the notes after them.", "values": {"formation_energy_eV_per_atom": 0.004, "energy_above_hull_meV_per_atom": 43, "cohesive_energy_eV_per_atom": 2.7, "band_gap_eV": 0.0, "states_at_fermi_level_per_eV_per_atom": 0.76, "unenhanced_sommerfeld_coefficient_mJ_per_K2_per_mol_of_atoms": 1.8, "density_g_per_cm3": 2.47, "volume_Å3_per_atom": 35.79, "magnetic_order": "ferromagnetic", "kind_of_order_is_decided_in_this_method": false, "net_moment_μB_per_formula_unit": 0.18, "dimensions_of_bonding": 1, "is_polar": false, "nearest_neighbours_Å": {"Ni–Ni": 2.35, "Ca–Ni": 2.84, "Sr–Ni": 2.97}, "neighbours": {"Sr": "2 Ni at 2.97 and 3.25 Å (44° apart) and 1 Ca at 3.72 Å", "Ca1": "2 Ni at 2.89 and 3.27 Å, 3 Ca (1 at 3.51, 1 at 3.62 and 1 at 3.69 Å) and 1 Sr at 3.72 Å", "Ca2": "1 Ni at 2.96 Å and 2 Ca at 3.69 and 3.73 Å", "Ca3": "2 Ni at 2.84 and 2.91 Å (48° apart) and 5 Ca at 3.62 to 3.90 Å", "Ni": "1 Ni at 2.35 Å, 5 Ca at 2.84 to 3.27 Å and 2 Sr at 2.97 and 3.25 Å"}, "lowest_mixture_of_other_formulas": [{"formula": "Ca3Ni2", "space_group": "C2/m", "share_of_atoms": 0.5, "formation_energy_eV_per_atom": -0.078, "structure_is_from": "our own calculations"}, {"formula": "Ca", "share_of_atoms": 0.3}, {"formula": "Sr", "share_of_atoms": 0.2}], "energy_above_that_mixture_meV_per_atom": 43}, "structure": {"cell": {"a": 6.704, "b": 7.147, "c": 7.811, "alpha": 100.65, "beta": 101.85, "gamma": 93.67}, "sites": [["Sr", "2i", 0.231, 0.0982, 0.3646], ["Ca", "2i", 0.2126, 0.5772, 0.1785], ["Ca", "2i", 0.2475, 0.6247, 0.7001], ["Ca", "2i", 0.3079, 0.1482, 0.8919], ["Ni", "2i", 0.0484, 0.8446, 0.9652]], "relaxed_in": "r²SCAN+rVV10", "before_relaxation": {"source": "a calculated one from the Alexandria database", "space_group": "P-1", "cell": {"a": 6.655, "b": 7.22, "c": 7.826, "alpha": 101.18, "beta": 101.93, "gamma": 93.8}, "sites": [["Sr", "2i", 0.2321, 0.0991, 0.3645], ["Ca", "2i", 0.2127, 0.5747, 0.1808], ["Ca", "2i", 0.249, 0.6235, 0.7005], ["Ca", "2i", 0.31, 0.1483, 0.8911], ["Ni", "2i", 0.0521, 0.8405, 0.9656]]}}, "notes_on_the_results": {"notes": ["The strongest bonds, judged by their lengths, form chains, and the shortest contact between those is Ca–Ca at 3.77 Å.", "The formation energy is relative to fcc Sr (ferromagnetic in r²SCAN+rVV10, unlike the real metal; the moments lower that metal by about 8 meV per Sr atom), fcc Ca and ferromagnetic fcc Ni.", "The relaxed crystal is itself among the listed phases, one from Alexandria.", "The magnetic order is undecided, since the lowest states are too close to rank with confidence. DFT often gives a metal weak moments that the real one lacks, so this one's may not be real.", "The Ca–Ca contact of 3.77 Å isn't counted as a bond, but is at most 5% longer than the bonds in Ca metal, so the crystal's bonding may well be three-dimensional after all."]}, "run_times": {"relaxation_and_ground_state": ["The learned potential PET-OMat, first guess at the structure, which DFT may not use (10 atoms): 9 s on 4 vCPUs (Intel Xeon).", "r²SCAN+rVV10 single point, 13 runs: from 5 s (10 atoms, 120 k-points, light settings) to 74 s (20 atoms, 60 k-points, spin-polarised, light settings) on 16 vCPUs (AMD EPYC), summing to 7.2 min.", "r²SCAN+rVV10 relaxation, 4 runs (10 atoms): from 31 s (280 k-points, 4 steps) to 2.5 min (280 k-points, spin-polarised, 4 steps) on 16 vCPUs, summing to 6.8 min.", "r²SCAN+rVV10 single point with band energies (10 atoms, 280 k-points, bands at 364 k-points, spin-polarised): 2.0 min on 16 vCPUs (AMD EPYC).", "Together these used 4.3 vCPU-hours."]}}